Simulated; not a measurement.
{"formula": "Bi7O5F11", "space_group": "C2", "property": "relaxed structure and ground state", "method": {"name": "revPBE+D3", "program": "dft", "in_general": "The crystal is relaxed with density functional theory in a plane-wave PAW code, using revPBE+D3, with spin. That is revPBE, a GGA functional, with the D3(BJ) correction for dispersion forces. DFT starts from a learned potential's guess (PET-MAD or PET-OMat) where that lies near the starting structure, and from the starting structure too where the guess goes far. A few collinear magnetic orders are tried wherever a moment survives, and the relaxation keeps the starting symmetry unless such an order lowers it. All this is at 0 K, for perfectly ordered crystals, without zero-point energy, spin–orbit coupling or a Hubbard U.", "caveats": ["Spin–orbit coupling, which is left out, may narrow this gap. In our tests on 266 insulators with bismuth, pooled over methods from PBE and r²SCAN to hybrids and G₀W₀, it took 0.45 eV off the gap in the median, and up to 1.7."]}, "values": {"volume_Å3_per_atom": 15.2, "density_g_per_cm3": 8.32, "formation_energy_eV_per_atom": -2.014, "band_gap_eV": 4.02, "least_direct_gap_eV": 4.02, "magnetic_order": "none"}, "structure": {"cell": {"a": 13.58, "b": 5.581, "c": 9.276, "beta": 95.92}, "sites": [["Bi", "2a", 0, 0, 0], ["Bi", "4c", 0.0693, 0.605, 0.7127], ["Bi", "4c", 0.1263, 0.0203, 0.4219], ["Bi", "4c", 0.193, 0.5932, 0.1388], ["O", "2b", 0, 0.8065, 0.5], ["O", "4c", 0.0588, 0.822, 0.2252], ["O", "4c", 0.107, 0.7274, 0.9488], ["F", "2b", 0, 0.3016, 0.5], ["F", "4c", 0.0585, 0.3292, 0.2171], ["F", "4c", 0.1437, 0.9711, 0.6923], ["F", "4c", 0.1769, 0.2396, 0.9824], ["F", "4c", 0.1909, 0.6525, 0.4644], ["F", "4c", 0.2472, 0.9662, 0.2442]], "relaxed_in": "revPBE+D3", "starting_structure": "a measured one from the Crystallography Open Database", "before_relaxation": {"space_group": "C2", "cell": {"a": 13.524, "b": 5.529, "c": 9.189, "beta": 96.17}, "sites": [["Bi", "2a", 0, 0, 0], ["Bi", "4c", 0.0689, 0.6034, 0.7129], ["Bi", "4c", 0.1258, 0.0182, 0.4208], ["Bi", "4c", 0.1939, 0.5904, 0.1396], ["O", "2b", 0, 0.7394, 0.5], ["O", "4c", 0.076, 0.8084, 0.23], ["O", "4c", 0.101, 0.7234, 0.958], ["F", "2b", 0, 0.3204, 0.5], ["F", "4c", 0.053, 0.3134, 0.215], ["F", "4c", 0.141, 0.9934, 0.703], ["F", "4c", 0.181, 0.2354, 0.983], ["F", "4c", 0.195, 0.6744, 0.446], ["F", "4c", 0.245, 0.9864, 0.233]]}}, "measured": ["Measured at 293 K: a = 13.524 Å, b = 5.529 Å, c = 9.189 Å and β = 96.17° (European Journal of Solid State and Inorganic Chemistry 31, 943, 1994; COD 6000685). The relaxed volume is 2.4% larger. In the measured cell, the relaxed fractional coordinates put the farthest atom 0.37 Å from its measured place. One F atom's nearest neighbours in the measured crystal include O at 2.32 Å, and in the relaxed one those two lie 2.82 Å apart."], "notes_on_the_results": {"notes": ["Relaxed Bi₇O₅F₁₁: space group C2, 23 atoms in the primitive cell, 15.20 Å³ per atom, 8.32 g/cm³", "Neighbours: Bi1 has 4 O (2 at 2.19 and 2 at 2.38 Å) and 4 F (2 at 2.77 and 2 at 2.78 Å). Bi2 has 3 O (1 at 2.24, 1 at 2.30 and 1 at 2.38 Å) and 4 F at 2.30 to 2.70 Å [1 more F at 2.98 Å]. Bi3 has 2 O at 2.25 and 2.27 Å and 6 F at 2.25 to 2.70 Å. Bi4 has 2 O at 2.15 and 2.43 Å and 5 F at 2.34 to 2.67 Å [1 more F at 3.04 Å]. O1 and O2 have 4 Bi at 2.24 to 2.43 Å. O3 has 3 Bi (1 at 2.15, 1 at 2.19 and 1 at 2.30 Å). F1 and F2 have 4 Bi at 2.46 to 2.78 Å. F3 and F6 have 3 Bi at 2.30 to 2.67 Å. F4 has 3 Bi (1 at 2.34, 1 at 2.45 and 1 at 2.77 Å, the nearest two 123° apart). F5 has 2 Bi at 2.25 and 2.70 Å (130° apart). The shortest Bi–Bi distance is 3.60 Å.", "DFT ends in this structure both from the starting structure and from a learned potential's guess.", "Formation energy: −2.014 eV per atom, from rhombohedral Bi (space group R-3m), O₂ molecules and F₂ molecules.", "Magnetism: no moments survive from a start with parallel spins.", "Band gap (revPBE+D3): 4.02 eV, direct, at the zone-boundary point k = (0, 0, 0.5). The valence bands are as high at a point near k = (0.11, 0.37, −0.5), to within 0.01 eV. Spin–orbit coupling, which is left out, may narrow this gap. In our tests on 266 insulators with bismuth, pooled over methods from PBE and r²SCAN to hybrids and G₀W₀, it took 0.45 eV off the gap in the median, and up to 1.7. Here k is in the reciprocal axes of the conventional cell."]}, "run_times": {"this_calculation": ["The learned potential PET-MAD, first guess at the structure, which DFT may not use (23 atoms): 12 s on 4 vCPUs (AMD EPYC).", "revPBE+D3 single point, 3 runs (23 atoms): from 17 s (30 k-points, spin-polarised) to 31 s (108 k-points) on 4 vCPUs (AMD EPYC), summing to 65 s.", "revPBE+D3 relaxation (23 atoms, 30 k-points, 7 steps): 14 s on 16 vCPUs (AMD EPYC).", "revPBE+D3 relaxation (23 atoms, 24 k-points, 6 steps): 30 s on 4 vCPUs (AMD EPYC).", "revPBE+D3 single point with band energies, 2 runs (23 atoms, 30 k-points): 21 s (bands at 79 k-points) and 28 s (bands at 58 k-points) on 16 vCPUs.", "s-dftd3, D3 dispersion energies at several volumes (23 atoms): 1 s on 4 vCPUs (AMD EPYC).", "Together these used 24 vCPU-minutes."]}}